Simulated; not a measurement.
{"formula": "YPd4Zn3", "space_group": "R-3m", "property": "optical response and colour of a metal", "method": {"name": "r²SCAN", "program": "dft", "known_error": "In our tests on 21 metals, its reflectance near 633 nm missed the measured one by 4 percentage points in the median, but by 19 to 28 in copper, TiN and AuAl₂, and in an earlier test by 38 in VN."}, "notes": ["The spectrum is that of independent particles, without local fields or spin–orbit coupling. The free electrons' damping isn't calculated, but taken as 0.1 eV. The transitions between bands are smeared by 0.1 eV, and their lifetimes, which would smooth peaks and dips, are left out.", "A reflectance is a flat surface's at normal incidence, and the colour is that of its mirror reflection in daylight. They and ε are means over polarisations. The film is free-standing and has that mean ε, and the sunlight is AM1.5G. The sphere is far smaller than the wavelength, and a value for a range is a mean over photon energy.", "The lowest plasmon is taken as the first energy at which ε₁ rises through zero with an ε₂ under 2, or under 5 if that zero is sharp. The strongest peak of energy loss can lie far higher. Over 8 eV ε₁ often grazes zero, so the plasmon can be many eV wide, and another zero could have counted. Its energy hasn't been tested against measurement."], "structure": {"cell": {"a": 4.373, "c": 23.191}, "sites": [["Y", "3a", 0, 0, 0], ["Pd", "6c", 0, 0, 0.1287], ["Pd", "6c", 0, 0, 0.3935], ["Zn", "3b", 0, 0, 0.5], ["Zn", "6c", 0, 0, 0.2444]], "relaxed_in": "r²SCAN", "starting_structure": "a calculated one from the Alexandria database"}, "values": {"unscreened_plasma_energy_of_free_electrons_eV": 5.73, "least_unscreened_plasma_energy_over_polarisations_eV": 4.4, "polarisation_of_plasmon_and_onset": "across c", "lowest_plasmon_eV": 11.15, "interband_onset_eV": null, "reflectance_percent": {"450 nm": 45, "550 nm": 53, "633 nm": 66, "650 nm": 68}, "permittivity_at_633_nm": {"ε1": -9.2, "ε2": 11}, "interband_ε2": {"0.5 eV": 60, "0.75 eV": 41, "1 eV": 26, "1.25 eV": 23, "1.5 eV": 18, "2 eV": 9.8, "3 eV": 8.8, "5 eV": 5.5}, "plasmonic_quality_−ε1/ε2_at_633_nm": 0.86, "colour_CIELAB": {"L*": 79, "a*": 7, "b*": 10, "C*": 12}, "sunlight_absorbed_by_an_opaque_piece_percent": 33, "daylight_through_a_10_nm_film_percent": 40, "width_of_hyperbolic_range_eV": 0.0, "absorption_of_a_small_sphere_in_water_um2_per_um3": {"400 to 700 nm": 26, "700 to 1350 nm": 4.0}, "mean_interband_ε2_from_800_to_2500_nm": 31}, "ground_state": {"method": "r²SCAN", "program": "dft", "energy_above_hull_meV_per_atom": 62, "magnetic_order": "none"}, "notes_on_the_results": {"notes": ["The free electrons' plasma energy is 5.73 eV (6.3 across c and 4.4 along c). The plasmon is given for light polarised across c, where the crystal conducts best. That polarisation's ε₁ first rises through zero at 3.28 eV, but with an ε₂ of 7.7 that is too damped to count as a plasmon. The lowest zero that is sharp, or has little loss, is the plasmon at 11.15 eV.", "For light polarised across c, the ε₂ of the transitions between bands is already over 1 at 0.3 eV, the lowest energy that is looked at, so no onset is given. A clear window, in which it stays under 1 just above the plasmon, is looked for only where the plasmon lies under 5 eV.", "At 633 nm, depending on the polarisation, it reflects 65% across c and 68% along c, a contrast of 3 points.", "The absorption of a small sphere of it in water has no strong, clear peak between 0.5 and 5 eV, but rises to 92 μm² per μm³ by 5 eV. The sphere's plasmon needs ε₁ near −3.5 and a small ε₂.", "From 3.29 eV to 4.00 eV, ε₁ is negative for one polarisation and positive for another, and that is the widest of several such stretches. But to count as hyperbolic it has to be larger in size than ε₂ in both, and no such range is 0.05 eV wide. Within that stretch it comes nearest at 3.67 eV, where ε is 1.1 + 8.0i across c and −1.1 + 7.6i along c."]}, "run_times": {"this_property": ["r²SCAN single point with independent-particle optics (8 atoms, 500 k-points, 125 bands, k·p interpolation between the k-points): 88 s on 4 vCPUs (AMD EPYC)."]}}